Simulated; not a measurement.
{"formula": "Cs2Te3", "space_group": "Cmc2_1", "property": "Raman spectrum", "method": {"name": "harmonic modes at Γ, from force constants by displacements in r²SCAN+rVV10, and Born charges and Raman tensors by perturbation theory in r²SCAN, with Placzek's formula for a powder's areas at 532 nm and 300 K, off resonance", "program": "The DFT code, with our own scripts for the modes, their symmetries and their areas", "known_error": "In our tests on 40 insulators, half of 110 measured Raman lines were met within 1.4%, and nine in ten within 7%; the line of largest area was the one that is measured strongest in 8 of 10 crystals (whose spectra we took from memory), and no efficiency was set against a measured one."}, "notes": ["Strongest means of largest area. Widths aren't calculated, and a narrow line may stand taller.", "Only a few kinds of bond are examined in naming a mode's motion, so it may also stretch others.", "Polar modes are given at their transverse frequencies, with only the Raman area that is scattered within about 15 cm⁻¹ of those. Their longitudinal and oblique waves scatter at other frequencies, and are left out of the lines, the total and the shares.", "Stability away from Γ wasn't calculated.", "The values leave out spin–orbit coupling.", "The remaining notes are on the crystal's structure and ground state.", "Without spin–orbit coupling, a narrow gap in r²SCAN+rVV10 of a compound of Sb, Te, Hg or Tl can be too wide as well as too narrow."], "caution": "Some of these results are doubtful; see the notes after them.", "values": {"lines_allowed_by_symmetry": 27, "strongest_line_cm-1": 151, "strongest_line_percent_of_area": 47, "strongest_line_efficiency_1e-9_per_cm_per_sr": 140000, "total_efficiency_1e-9_per_cm_per_sr": 310000, "lines": [{"frequency_cm-1": 27, "symmetry": "B1", "area_percent_of_strongest": null, "kinetic_energy_and_motion": "Te 51%, Cs 49%"}, {"frequency_cm-1": 32, "symmetry": "A1", "area_percent_of_strongest": null, "kinetic_energy_and_motion": "Te 58%, Cs 42%; shifts Te₃ groups"}, {"frequency_cm-1": 35, "symmetry": "A2", "area_percent_of_strongest": null, "kinetic_energy_and_motion": "Te 60%, Cs 40%"}, {"frequency_cm-1": 40, "symmetry": "B1", "area_percent_of_strongest": null, "kinetic_energy_and_motion": "Te 67%, Cs 33%"}, {"frequency_cm-1": 42, "symmetry": "A2", "area_percent_of_strongest": null, "kinetic_energy_and_motion": "Cs 75%, Te 25%"}, {"frequency_cm-1": 44, "symmetry": "B2", "area_percent_of_strongest": null, "kinetic_energy_and_motion": "Te 58%, Cs 42%"}, {"frequency_cm-1": 48, "symmetry": "A2", "area_percent_of_strongest": null, "kinetic_energy_and_motion": "Te 55%, Cs 45%"}, {"frequency_cm-1": 50, "symmetry": "B2", "area_percent_of_strongest": null, "kinetic_energy_and_motion": "Cs 72%, Te 28%"}, {"frequency_cm-1": 53, "symmetry": "A1", "area_percent_of_strongest": "<1", "kinetic_energy_and_motion": "Cs 79%, Te 21%"}, {"frequency_cm-1": 57, "symmetry": "A1", "area_percent_of_strongest": 8, "kinetic_energy_and_motion": "Cs 93%"}, {"frequency_cm-1": 60, "symmetry": "B2", "area_percent_of_strongest": "<1", "kinetic_energy_and_motion": "Cs 90%"}, {"frequency_cm-1": 61, "symmetry": "A1", "area_percent_of_strongest": "<1", "kinetic_energy_and_motion": "Cs 54%, Te 46%"}, {"frequency_cm-1": 63, "symmetry": "A2", "area_percent_of_strongest": "<1", "kinetic_energy_and_motion": "Te 85%; turns Te₃ groups"}, {"frequency_cm-1": 66, "symmetry": "B2", "area_percent_of_strongest": "<1", "kinetic_energy_and_motion": "Cs 52%, Te 48%"}, {"frequency_cm-1": 69, "symmetry": "A1", "area_percent_of_strongest": 4, "kinetic_energy_and_motion": "Te 92%; turns Te₃ groups"}, {"frequency_cm-1": 70, "symmetry": "B1", "area_percent_of_strongest": 9, "kinetic_energy_and_motion": "Te 60%, Cs 40%"}, {"frequency_cm-1": 72, "symmetry": "A2", "area_percent_of_strongest": "<1", "kinetic_energy_and_motion": "Te 75%, Cs 25%; turns Te₃ groups"}, {"frequency_cm-1": 79, "symmetry": "B1", "area_percent_of_strongest": "<1", "kinetic_energy_and_motion": "Te 64%, Cs 36%"}, {"frequency_cm-1": 81, "symmetry": "B2", "area_percent_of_strongest": 1, "kinetic_energy_and_motion": "Cs 55%, Te 45%"}, {"frequency_cm-1": 83, "symmetry": "A1", "area_percent_of_strongest": 6, "kinetic_energy_and_motion": "Te 64%, Cs 36%"}, {"frequency_cm-1": 90, "symmetry": "B2", "area_percent_of_strongest": 2, "kinetic_energy_and_motion": "Te 89%"}, {"frequency_cm-1": 90, "symmetry": "A1", "area_percent_of_strongest": 6, "kinetic_energy_and_motion": "Te 54%, Cs 46%"}, {"frequency_cm-1": 96, "symmetry": "B2", "area_percent_of_strongest": "<1", "kinetic_energy_and_motion": "Te 64%, Cs 36%"}, {"frequency_cm-1": 147, "symmetry": "B1", "area_percent_of_strongest": 73, "kinetic_energy_and_motion": "Te 100%; stretches Te–Te antisymmetrically"}, {"frequency_cm-1": 151, "symmetry": "A1", "area_percent_of_strongest": 100, "kinetic_energy_and_motion": "Te 100%; stretches Te–Te symmetrically"}, {"frequency_cm-1": 162, "symmetry": "A2", "area_percent_of_strongest": "<1", "kinetic_energy_and_motion": "Te 100%; stretches Te–Te antisymmetrically"}, {"frequency_cm-1": 165, "symmetry": "B2", "area_percent_of_strongest": 1, "kinetic_energy_and_motion": "Te 100%; stretches Te–Te symmetrically"}], "optical_modes_by_where_symmetry_allows_them": {"Raman": "6A2", "Raman and infrared": "8A1 + 5B1 + 8B2"}, "mean_electronic_permittivity": 7.49}, "structure": {"cell": {"a": 8.581, "b": 12.132, "c": 8.567}, "sites": [["Cs", "4a", 0, 0.0802, 0], ["Cs", "4a", 0, 0.4095, 0.2168], ["Te", "4a", 0, 0.2808, 0.6539], ["Te", "8b", 0.2495, 0.3326, 0.8516]], "relaxed_in": "r²SCAN+rVV10", "starting_structure": "a calculated one from the Materials Project"}, "ground_state": {"method": "r²SCAN+rVV10", "program": "dft", "energy_above_hull_meV_per_atom": 0, "magnetic_order": "none"}, "notes_on_the_results": {"notes": ["Its lines under 50 cm⁻¹ aren't counted among the strongest, in the shares or in the efficiencies. They lie close to the laser's own line, and their areas go nearly as the inverse square of an unsure frequency. As calculated, and in percent of the strongest line above 50 cm⁻¹, those areas are 20 at 27, 58 at 32, 2 at 35, under 1 at 40, under 1 at 42, 1 at 44, under 1 at 48 and under 1 at 50 cm⁻¹.", "The line at 147 cm⁻¹ is 73% as strong as the strongest, so the calculation's error could make them change places.", "In the vibration at 151 cm⁻¹, with the largest move of an atom taken as 0.1 Å, the first-order changes of length include +0.14 Å for Te–Te (2.80 Å long) and −0.08 to +0.06 Å for Cs–Te (3.80 to 4.06 Å long, and changing most at 4.06).", "For the three strongest lines above 50 cm⁻¹, the sites with at least 15% of the kinetic energy are: Te2 (55%) and Te1 (45%) in the A1 line at 151 cm⁻¹; Te1 (52%) and Te2 (48%) in the B1 line at 147 cm⁻¹; Te2 (59%) and Cs1 (37%) in the B1 line at 70 cm⁻¹. An element's sites are numbered in the structure's order.", "With a least direct gap of only 0.92 eV in r²SCAN+rVV10, the Raman strengths are rough, and in our test a gap of 1.2 eV gave ZnO the wrong strongest line. They grow fast as a gap narrows, so any error in the gap shows in them, and a laser of 2.33 eV that is near the real gap, or above it, gives other strengths, by resonance."]}, "run_times": {"this_property": ["r²SCAN+rVV10 finite-difference Γ-point phonons with their ground state (10 atoms, 60 k-points): 8 s on one H100 GPU.", "r²SCAN DFPT permittivity and Born charges with their ground state (10 atoms, 60 k-points, 84-point k-mesh for the density and further k-points of its own for the field's response): 3.6 min on 4 vCPUs (AMD EPYC 9R45).", "r²SCAN DFPT Raman tensors and χ⁽²⁾ with their ground state (10 atoms, 3×3×3 k-mesh, 294-point k-mesh for the density and further k-points of its own for the field's response): 20 min on 16 vCPUs (AMD EPYC).", "Together these used 5.6 vCPU-hours and 8 s of an H100."]}}